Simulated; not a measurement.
{"formula": "ZrMn6Ge6", "space_group": "P6/mmm", "property": "dilute substitutional solute", "of": {"solute": "Mo"}, "method": {"name": "r²SCAN supercell, relaxed in a fixed cell and corrected for its strain", "program": "dft", "known_error": "In pure non-magnetic metals, plain r²SCAN missed 22 measured heats of solution by 0.13 eV on average and up to 0.5, 32 changes of volume by 0.6 Å³ and up to 3.8, with transition metals' the worst, and 18 bindings with a vacancy by 0.07 eV and up to 0.2, and all three heats at saturation were 0.3 to 0.7 eV too high; no compound was checked; no magnet was checked in this functional."}, "notes": ["One atom of Mo took the place of one of Mn or Zr or Ge in an antiferromagnetic supercell of 104 atoms that repeats every 10.2 Å, and the atoms were relaxed in the fixed cell. Each of five unlike sites was calculated.", "An element's sites are numbered in the order in which the structure lists them.", "The remaining notes are on the crystal's structure and ground state.", "r²SCAN can give a metal moments that are too large, or that the real one lacks, and can choose the wrong order."], "values": {"replaces": "Mn", "heat_of_solution_from_its_element_eV": 0.08, "chemical_potential_of_the_replaced_atom_for_that_heat_from_its_element_eV": -0.31, "heat_of_solution_at_saturation_eV": 0.51, "change_of_volume_Å3_per_solute_atom": 9.0}, "structure": {"cell": {"a": 5.104, "c": 8.147}, "sites": [["Zr", "1a", 0, 0, 0], ["Mn", "6i", 0.5, 0, 0.2499], ["Ge", "2c", "1/3", "2/3", 0], ["Ge", "2d", "1/3", "2/3", 0.5], ["Ge", "2e", 0, 0, 0.3393]], "relaxed_in": "r²SCAN", "starting_structure": "a measured one from the Crystallography Open Database"}, "ground_state": {"method": "r²SCAN", "program": "dft", "energy_above_hull_meV_per_atom": 4, "magnetic_order": "antiferromagnetic"}, "notes_on_the_results": {"notes": ["Its heat of solution on Mn is 0.08 eV, counted from bcc Mo (space group Im-3m). That is for the growth of the host that favours the solute most, with a chemical potential, counted from the element at 0 K, of −0.31 eV for Mn, in equilibrium with elemental Ge and solid Mn₅Ge₃ from the Materials Project. The heat would be 0.81 eV on Zr, 1.88 eV on Ge3, 1.92 eV on Ge1 and 2.06 eV on Ge2, in the growth that favours each. At saturation the heat on Mn is 0.51 eV, with chemical potentials, counted from the elements at 0 K, of −0.43 eV for Mo and −0.31 eV for Mn, in equilibrium with elemental Ge, solid Mn₅Ge₃ from the Materials Project and solid MoGe₂ from the Materials Project. The higher the heat at saturation, the less dissolves.", "With the Mo on Mn, relaxing moves the nearest atoms: 6 Ge by 0.04 Å outwards on average; 4 Mn by 0.05 Å outwards. The Mo stays on the site, and as nearest neighbours has 6 Ge at 2.57 to 2.68 Å and 4 Mn at 2.60 Å. By the cell's stress and the host's bulk modulus, each atom of Mo would swell the crystal by 9.0 Å³, or 64% of a mean atom's volume. For the fixed cell's strain, 0.02 eV has been taken off its energy there. For a large misfit, larger cells changed the heats by up to 0.2 eV in our three tests, and may change them by more. The Mo itself has next to no moment. The cell has a net moment of 0.77 μB.", "On Zr the Mo would change the volume by −4.1 Å³, has next to no moment, and has 8 Ge at 2.65 to 2.89 Å and 12 Mn at 3.27 Å. On Ge3 it would change the volume by +3.1 Å³, has a moment of 0.73 μB, and has 7 Ge at 2.58 to 3.06 Å, 6 Mn at 2.75 Å and 1 Zr at 2.87 Å. On Ge1 it would change the volume by +6.2 Å³, has next to no moment, and has 6 Mn at 2.58 Å, 3 Ge at 2.77 Å and 3 Zr at 2.97 Å. On Ge2 it would change the volume by +1.7 Å³, has a moment of 0.70 μB, and has 6 Mn at 2.58 Å and 3 Ge at 2.82 Å.", "No site between the atoms was calculated. Each cell was relaxed again after the Mo had been pushed 0.3 Å off its place, so that no symmetry could hold it. That gained no more than 0.02 eV. A lower form may still have been missed. Zero-point motion and the entropy of vibrations are left out."]}, "run_times": {"this_property": ["Choice of a supercell: 2 s on 16 vCPUs (AMD EPYC).", "r²SCAN single point, 18 runs (spin-polarised): from 44 s (26 atoms, 576 k-points) to 12 min (104 atoms, 144 k-points) on 16 vCPUs (AMD EPYC), summing to 74 min.", "r²SCAN relaxation in a fixed cell, 15 runs (104 atoms, 18 k-points, spin-polarised): from 2.5 min (4 steps) to 11 min (6 steps) on 16 vCPUs (AMD EPYC), summing to 82 min.", "Together these used 42 vCPU-hours.", "Its runs, timed or not, include those on the perfect crystal, but not any shared ones behind its elements' energies and its competing phases."]}}